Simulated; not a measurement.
{"formula": "Ba4Pd3Si", "space_group": "Pmm2", "property": "electric field gradients and quadrupole couplings", "method": {"name": "r²SCAN", "program": "our DFT code", "known_error": "In our tests on 74 crystals, 83 quadrupole couplings of various elements lay typically 10% from the measured ones, and within 25% four times in five, though small ones can be far off."}, "notes": ["The gradients are for atoms at rest. Vzz is the tensor's principal value of largest size. A coupling is the size of eQVzz/h, for the isotope's tabulated quadrupole moment Q (Stone, IAEA, INDC(NDS)-0833, 2021). A site's number counts its element's sites in the structure's order."], "caution": "Some of these results are doubtful; see the notes after them.", "values": {"sites": {"Ba1": {"Vzz_1e21_V_per_m2": 3.96, "asymmetry": 0.35, "Vzz_axis": "along c (towards a neighbouring Pd)", "isotope": "137Ba", "quadrupole_coupling_size_MHz": 22.6, "highest_NQR_line_MHz": 11.5}, "Ba2": {"Vzz_1e21_V_per_m2": -8.35, "asymmetry": 0.44, "Vzz_axis": "along b", "isotope": "137Ba", "quadrupole_coupling_size_MHz": 47.6, "highest_NQR_line_MHz": 24.6}, "Ba3": {"Vzz_1e21_V_per_m2": 11.0, "asymmetry": 0.2, "Vzz_axis": "along a", "isotope": "137Ba", "quadrupole_coupling_size_MHz": 62.7, "highest_NQR_line_MHz": 31.5}, "Ba4": {"Vzz_1e21_V_per_m2": -6.38, "asymmetry": 0.36, "Vzz_axis": "along b", "isotope": "137Ba", "quadrupole_coupling_size_MHz": 36.4, "highest_NQR_line_MHz": 18.6}, "Pd1": {"Vzz_1e21_V_per_m2": 8.14, "asymmetry": 0.74, "isotope": "105Pd", "quadrupole_coupling_size_MHz": 130, "highest_NQR_line_MHz": 35.9}, "Pd2": {"Vzz_1e21_V_per_m2": -19.3, "asymmetry": 0.01, "isotope": "105Pd", "quadrupole_coupling_size_MHz": 307, "highest_NQR_line_MHz": 92.2}, "Pd3": {"Vzz_1e21_V_per_m2": 7.82, "asymmetry": 0.59, "isotope": "105Pd", "quadrupole_coupling_size_MHz": 125, "highest_NQR_line_MHz": 35.3}, "Si": {"Vzz_1e21_V_per_m2": 1.44, "asymmetry": 0.24}}}, "structure": {"cell": {"a": 4.655, "b": 4.704, "c": 11.577}, "sites": [["Ba", "1a", 0, 0, 0], ["Ba", "1b", 0, 0.5, 0.4941], ["Ba", "1c", 0.5, 0, 0.7103], ["Ba", "1d", 0.5, 0.5, 0.2177], ["Pd", "1a", 0, 0, 0.2907], ["Pd", "1b", 0, 0.5, 0.8218], ["Pd", "1c", 0.5, 0, 0.4237], ["Si", "1d", 0.5, 0.5, 0.8981]], "relaxed_in": "r²SCAN", "starting_structure": "a calculated one from the Alexandria database"}, "ground_state": {"method": "r²SCAN", "program": "our DFT code", "energy_above_hull_meV_per_atom": 71, "magnetic_order": "none"}, "notes_on_the_results": {"notes": ["The gradient at Pd1, Pd2 and Pd3 is what is left of large parts that cancel. In our repeats of gradients over 0.3 × 10²¹ V/m² that passed our other checks, our DFT code's and VASP's sizes differed by over a quarter at 3 of 36 sites of Pd and 12 of 55 of Pt.", "At Pd1, Pd2, Pd3 and Si, a coarser mesh of k-points may change the gradient by up to a quarter, or by 0.04 × 10²¹ V/m² where it is small."]}, "run_times": {"this_property": ["Our DFT code, r²SCAN single point with electric field gradients, 2 runs (8 atoms): 20 s (720 k-points) and 58 s (1,560 k-points) on 16 vCPUs."]}}